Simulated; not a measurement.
{"formula": "DyMnB4", "space_group": "Pbam", "property": "surface energy and work function", "of": {"face": "(0 1 0)", "termination": "2 B, with Dy at 0.43 Å beneath it as cut"}, "method": {"name": "r²SCAN on a slab", "program": "our DFT code", "known_error": "In our r²SCAN tests on four faces of Fe and Ni, work functions were 0.25 to 1.0 eV too low, and Fe's mean surface energy matched measurement; other magnets' are untested."}, "notes": ["The slab was started in the crystal's magnetic order, and no other was tried at the face.", "The surface stress is rough: in our test on one face of a metal, it went from 0.8 to 1.9 N/m with the mesh and the thickness.", "The moments are sizes, for each element's outermost atoms, however deep those lie. Each is within a sphere whose radius is about 0.4 of its atom's shortest bond, so a change in that bond at the face changes the value by that alone.", "The cut breaks 39.6 Dy–B (2.64 to 2.71 Å), 9.9 B–B (1.82 to 1.83 Å), 9.9 Dy–Mn (3.03 Å) and 5.0 Dy–Dy (3.74 Å) bonds per nm², for the two new faces together.", "The slab is bare and stoichiometric. A learned potential (PET-OMat) chose its cut and starting positions, from which r²SCAN relaxed it. A reconstruction may have been missed, and no other thickness was tried.", "The remaining notes are on the crystal's structure and ground state.", "Dy is calculated as trivalent, with its 4f electrons held in the core, so their moment and levels are left out. Its PAW file is pslibrary's, regenerated with an added f projector that was set by agreement with VASP.", "r²SCAN can give a metal moments that are too large, or that the real one lacks, and can choose the wrong order."], "structure": {"cell": {"a": 5.936, "b": 11.504, "c": 3.4}, "sites": [["Dy", "4g", 0.127, 0.1507, 0], ["Mn", "4g", 0.1328, 0.4138, 0], ["B", "4h", 0.0236, 0.691, 0.5], ["B", "4h", 0.1123, 0.5466, 0.5], ["B", "4h", 0.1373, 0.9677, 0.5], ["B", "4h", 0.2157, 0.8149, 0.5]], "relaxed_in": "r²SCAN", "starting_structure": "a calculated one from the Materials Project", "slab": {"atoms": 48, "thickness_A": 11.5, "surface_cell": {"a": 3.4, "b": 11.87, "gamma": 90.0}}}, "values": {"surface_energy_J_per_m2": 2.92, "work_function_eV": 4.33, "tensile_surface_stress_averaged_over_directions_N_per_m": 0.8, "outer_atoms_move_out_from_slab_middle_A": {"B": -0.11}, "moment_within_spheres_of_topmost_atoms_μB": {"Mn": 2.18}, "their_moment_within_spheres_in_the_crystal_μB": {"Mn": 2.2}}, "ground_state": {"method": "r²SCAN", "program": "our DFT code", "energy_above_hull_meV_per_atom": 0, "magnetic_order_without_4f_moments": "antiferromagnetic"}, "run_times": {"this_property": ["The learned potential PET-OMat, first guess at the structure, which DFT may not use (48 atoms): 17 s on 4 vCPUs (Intel Xeon).", "The learned potential PET-OMat, screening and relaxations of candidate slabs, 5 runs: from 81 s (at most 96 atoms, 1 face) to 6.6 min (at most 200 atoms, 8 faces) on 16 vCPUs, summing to 15 min.", "Our DFT code, r²SCAN relaxation in a fixed cell, 3 runs (spin-polarised, cell with vacuum): from 1.9 min (48 atoms, 44 k-points, 6 steps) to 4.6 min (96 atoms, 22 k-points, 5 steps) on 16 vCPUs (Intel Xeon), summing to 9.1 min.", "Our DFT code, r²SCAN single point, 6 runs (spin-polarised): from 86 s (48 atoms, 480 k-points) to 7.1 min (96 atoms, 48 k-points, cell with vacuum) on 16 vCPUs, summing to 17 min.", "Together these used 11 vCPU-hours.", "These runs were for 3 cuts of its faces together."]}}